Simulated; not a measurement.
{"formula": "CdSiAs2", "space_group": "I-42d", "property": "surface energy and band edges", "of": {"face": "(0 0 1)", "termination": "half a plane of As, with CdSi at 1.37 Å beneath it as cut"}, "method": {"name": "r²SCAN on a slab, with HSE06 for the band edges that are marked so", "program": "dft", "known_error": "In our tests on ten faces, ionisation energies were on average 0.4 eV off in HSE06 and 0.8 in r²SCAN, and up to 1.1 and 1.7 too low (MgO), and seven faces' affinities 0.3 and 0.4 eV off on average, and up to 0.9 and 1.2; the surface energy is untested."}, "notes": ["The band edges are the crystal's own, and leave out the face's states in the gap.", "The cut leaves half of one plane on each side, and a face that ends in a whole plane can have very different values.", "The cut breaks 5.7 Cd–As (2.65 Å) and 5.7 Si–As (2.37 Å) bonds per nm², for the two new faces together.", "The slab is bare and stoichiometric. A learned potential (PET-OMat) chose its cut and starting positions, from which r²SCAN relaxed it, with its middle held. A reconstruction may have been missed."], "caution": "Some of these results are doubtful; see the notes after them.", "values": {"surface_energy_J_per_m2": 0.87, "ionisation_energy_eV": 5.34, "electron_affinity_eV": 4.25, "ionisation_energy_hse06_eV": 5.52, "electron_affinity_hse06_eV": 4.09, "gap_at_face_eV": 0.97, "empty_surface_states_below_conduction_bottom_eV": 0.12, "tensile_surface_stress_averaged_over_directions_N_per_m": 1.2, "outer_atoms_move_out_from_slab_middle_A": {"As": 0.17}}, "measured": ["Measured on CdSiAs2 (chalcopyrite, I-42d): electron affinity 3.85 eV."], "structure": {"cell": {"a": 5.918, "c": 10.934}, "sites": [["Cd", "4a", 0, 0, 0], ["Si", "4b", 0, 0, 0.5], ["As", "8d", 0.2905, 0.25, 0.125]], "relaxed_in": "r²SCAN", "starting_structure": "a calculated one from the Materials Project", "slab": {"atoms": 64, "thickness_A": 21.9, "surface_cell": {"a": 5.92, "b": 11.84, "gamma": 90.0}}}, "ground_state": {"method": "r²SCAN", "program": "dft", "energy_above_hull_meV_per_atom": 0, "magnetic_order": "none"}, "notes_on_the_results": {"notes": ["Relaxing forms new As–As bonds of 2.56 Å.", "It moves Si atoms by up to 1.2 Å, so the values are of a face that has rearranged, and may no longer end as it was cut.", "Another cut of this face, which the learned potential puts about as low or lower, wasn't calculated to the end or failed a check.", "The remaining notes are on the crystal's structure and ground state.", "At its size, the gap in r²SCAN is typically 20 to 40% too narrow, by our tests, and can be under half the real one."]}, "run_times": {"this_property": ["The learned potential PET-OMat, first guess at the structure, which DFT may not use (8 atoms): 9 s on 4 vCPUs (AMD EPYC).", "The learned potential PET-OMat, screening and relaxations of candidate slabs, 3 runs (at most 128 atoms): from 53 s (1 face) to 3.3 min (13 faces) on 16 vCPUs (Intel Xeon), summing to 5.1 min.", "r²SCAN relaxation in a fixed cell, 8 runs (cell with vacuum): from 41 s (24 atoms, 9 k-points, 3 steps) to 19 min (64 atoms, 12 k-points, 7 steps) on 16 vCPUs (AMD EPYC), summing to 52 min.", "r²SCAN single point, 9 runs: from 9 s (8 atoms, 54 k-points) to 3.5 min (8 atoms, 1,040 k-points) on 4 vCPUs (Intel Xeon), summing to 8.4 min.", "r²SCAN single point, 18 runs: from 34 s (32 atoms, 12 k-points, cell with vacuum) to 17 min (64 atoms, 49 k-points, cell with vacuum) on 16 vCPUs, summing to 48 min.", "r²SCAN single point with band energies, 4 runs (cell with vacuum): from 86 s (40 atoms, 9 k-points, bands at 20 k-points) to 8.9 min (64 atoms, 15 k-points, bands at 17 k-points) on 16 vCPUs (AMD EPYC), summing to 24 min.", "r²SCAN single point with band energies (8 atoms, 75 k-points, bands at 1 k-point): 8 s on 4 vCPUs (Intel Xeon).", "HSE06 single point with band energies (8 atoms, 75 k-points, bands at 4 k-points): 95 s on 16 vCPUs (Intel Xeon).", "HSE06 single point, 3 runs (cell with vacuum): from 6.4 min (24 atoms, 4 k-points) to 62 min (48 atoms, 6 k-points) on 16 vCPUs, summing to 1.8 h.", "Together these used 65 vCPU-hours.", "These runs were for 6 cuts of its faces together."]}}